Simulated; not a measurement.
{"property": "hyperfine couplings of a paramagnetic defect, as ESR and ENDOR would see them", "host": "rutile TiO₂", "formula": "TiO2", "defect": "a vacancy of Ti", "symbol": "v_Ti", "charge": -1, "spin_S": "1/2", "method": "Every coupling is calculated by DFT, and not measured, in the plane-wave PAW program VASP 6.6.1 (a patched build), with the tensors as in Szász, Hornos, Marsman and Gali (Phys. Rev. B 88, 075202). Each is under its method's name: the screened hybrid HSE06; DD-PBE0, an unscreened hybrid with a share of 1/ε∞ = 0.143 of exact exchange (with ε∞ from r²SCAN in our DFT code); the meta-GGA r²SCAN; or the GGA PBEsol. With less exact exchange a trapped carrier tends to spread further. The cell has 144 sites, on r²SCAN's lattice from our DFT code, with the Γ point alone, a cutoff of 400 eV and the PAW files O and Ti_sv. The starting structure and the spin came from an earlier search over sites, shapes and spins, in r²SCAN and HSE06 in our DFT code. HSE06 relaxed it at that spin, aiming at forces under 0.05 eV/Å. Each method was then made self-consistent at that one structure and spin, from HSE06's orbitals. The contact term includes VASP's perturbative term for the core's polarisation at O and Ti, which VASP finds with a GGA's potential in every method. The calculation is scalar-relativistic, with no spin–orbit coupling, and so has no g shift and no orbital term. It has no vibrations either. Nuclear spins, moments and abundances are from EasySpin's table, after Stone (IAEA INDC(NDS)-0658 and 0650).", "lab_check": "For nuclei other than transition-metal guests' own, the method passed its check against 73 measured couplings of 45 centres: HSE06's median error in a coupling's size was 7%, with 65 within 30%. DD-PBE0's was 7%, r²SCAN's 10% and PBEsol's 19%. HSE06's median error in 16 measured quadrupole couplings' sizes was 8%, and 58 of 71 centres had the point group of their source's model. Signs weren't checked, and many of the measured values were read from abstracts or from others' tables. Another 8 measured centres have no finished calculation.", "known_error": "In tests in HSE06 on a few centres, the largest coupling of the atom with the most spin changed by up to 7% in a cell twice as large (5 centres, in SiC, AlN, Si₃N₄ and HfO₂), by up to 3% with a higher cutoff and finer grids (9 centres), and by under 1% when relaxed further (10). In the first two of those tests, weaker couplings changed by up to 11% and 6%. All of those were at the Γ point. For five more centres in smaller cells of InGaZnO₄, In₂O₃ and ZnO, three of them at a mean-value point, the higher cutoff and finer grids changed none by over 4%. In narrower gaps the spin reaches further, and the errors are larger: for Se⁺ in Si, in PBEsol, 512 sites on a mesh changed the nearest Si's coupling by about 20%, and a weaker one by over a factor of two. Each PAW file was tested on a few small radicals or free ions, against all-electron X2C in PySCF in the same functional, with the coupling's operator by our own code. Each isotope below has VASP's error in a for the worst test with s-like spin, and for the worst with pure p or d spin, whose a comes from polarisation alone, where there was such a test. Those errors are percentages of the all-electron HSE06 value, and a positive one lies on the side away from zero. With p or d spin, much of r²SCAN's and PBEsol's difference from HSE06 in a is this error in the core's treatment, so b and the atoms' spins compare the functionals more fairly. The field gradients weren't tested in that way. Quadrupole couplings of B, Zn, Ga, Ge and In may be somewhat off. Searching 61 defects again, with three times the random moves, found a lower state at 7 of their 183 stable charges (4%).", "definitions": "Couplings are for H = S·A·I, with the state's whole spin S, and include the sign of the isotope's magnetic moment. The isotropic part a is the contact term. The axial part b is half of the dipolar principal value of largest size, so an axial tensor has a + 2b along its axis and a − b across it. At g = 2, 28.0 MHz splits a line by 1 mT. Vzz is the electric field gradient's principal value of largest size, and η is |Vxx − Vyy|/|Vzz|. In the methods other than HSE06, b and Vzz are from the principal values whose axes lie nearest to HSE06's. An atom's spin is the net spin, in electrons, of all the space that is nearer to it than to any other atom, so a vacancy's is shared among its neighbours. The parts by angular momentum are those within its PAW sphere, which misses much of a diffuse orbital and can take in some of a neighbour's. Places are in Å from the defect's middle. They and the axes are in the Cartesian frame of the primitive cell below. A small v is a vacancy.", "notes": ["In the search this charge was never the lowest, at any Fermi level in the gap, so it would be seen only out of equilibrium, as after light or irradiation.", "The search left doubts about this state, such as whether the rearranged host holds its carrier as much as the defect does, or whether it's the lowest."], "structure_in_HSE06": {"in_words": "One O lies between the sites, with 1 O at 1.30 Å and 1 Ti at 2.24 Å. A 6-fold site of Ti is empty, 1.69 Å from the O. A 3-fold site of O is empty, 1.08 Å from the O. The two empty sites are 1.98 Å apart. A host's atom between the sites, with an empty site beside it, has sometimes just swung aside, with its bonds whole.", "atoms_as_element_x_y_z_spin": ["O -0.51 -0.11 -0.43 0.56", "O -0.16 -1.12 -1.17 0.39", "O 2.40 -2.10 0.21 0.00", "O 1.87 0.34 1.83 0.00", "Ti -1.37 1.72 -1.40 0.00", "O -0.04 -1.61 1.88 0.00", "Ti -1.49 1.77 1.89 0.00", "O 1.97 0.36 -1.49 0.00", "O -2.07 2.38 0.21 0.00", "O -2.79 0.26 -1.29 0.03", "O -0.43 0.78 -2.85 0.00", "O 0.10 2.98 -1.26 0.00", "O -2.28 -2.08 0.22 0.00"]}, "spin_on_all_atoms_by_element": {"HSE06": {"O": 1.0, "Ti": 0.0}, "DD-PBE0": {"O": 1.0, "Ti": 0.0}, "r²SCAN": {"O": 1.01, "Ti": -0.01}, "PBEsol": {"O": 0.99, "Ti": 0.01}}, "isotopes": {"¹⁷O": {"I": "5/2", "γ/2π_MHz/T": -5.774, "Q_barn": -0.0256, "natural_abundance_percent": 0.038, "tests_on_radicals": {"with s-like spin": {"all_electron_a_in_HSE06_MHz": -275, "VASP's_error_percent": {"HSE06": 3, "r²SCAN": 15, "PBEsol": 6}}, "with pure p spin": {"all_electron_a_in_HSE06_MHz": -58.8, "VASP's_error_percent": {"HSE06": 5, "r²SCAN": 69, "PBEsol": 19}}, "VASP's_error_in_b_in_HSE06_percent": 2}}, "⁴⁷Ti": {"I": "5/2", "γ/2π_MHz/T": -2.404, "Q_barn": 0.302, "natural_abundance_percent": 7.44, "tests_on_radicals": {"with pure d spin": {"all_electron_a_in_HSE06_MHz": 54.8, "VASP's_error_percent": {"HSE06": 21, "r²SCAN": -7}}, "with s-like spin": {"all_electron_a_in_HSE06_MHz": -40.1, "VASP's_error_percent": {"HSE06": -18, "r²SCAN": 28, "PBEsol": -20}}, "VASP's_error_in_b_in_HSE06_percent": 6}}}, "about_the_shells": "No symmetry was imposed on the runs. The approximate point group has those of the crystal's operations that keep the nearby atoms within 0.07 Å (0.2 Å in a flexible network, if its bonds match), and the main spins and their couplings within 15%, in HSE06 or on a mesh if one was run. Spins and tensors are averaged over it, since the supercell and its k-point often have less symmetry than the defect. Where they split like nuclei by more than that, the group found is too low. A shell is the nuclei of one element that lie about as far from the defect's middle and whose principal values match within about 5% of the largest, by symmetry or by chance. Its values are their mean, and its place, neighbours and axis are those of one of them. Only the defect's own atoms, those with the most spin and the most strongly coupled are given, and none that lies nearly as close to the defect's image in the next cell. The values are for one frozen structure, whose spin can be gathered on fewer atoms than ESR finds. A real centre that hops or tunnels between like distortions shows their average, and one on another of the host's sites may differ.", "approximate_point_group": "C1", "shells": [{"nucleus": "¹⁷O", "count": 1, "role": "the defect's own and the one with the most spin in HSE06", "place_Å": "-0.51 -0.11 -0.43", "neighbours": "1 O at 1.30 Å and 1 Ti at 2.24 Å", "spin_on_each_atom": {"HSE06": 0.555, "DD-PBE0": 0.535, "r²SCAN": 0.537, "PBEsol": 0.502}, "spin_in_its_sphere_in_HSE06": {"s": 0.01, "p": 0.463}, "isotropic_a_MHz": {"HSE06": -50.5, "DD-PBE0": -37.5, "r²SCAN": -75.5, "PBEsol": -22.0}, "core's_part_of_a_in_HSE06_MHz": 80.4, "axial_b_MHz": {"HSE06": -96.1, "DD-PBE0": -92.1, "r²SCAN": -92.9, "PBEsol": -83.5}, "principal_values_in_HSE06_MHz": [-243, 48.1, 42.9], "axis_of_b_in_HSE06": "0.92 0.06 0.39", "quadrupole_coupling_eQVzz/h_MHz": {"HSE06": 15.8, "DD-PBE0": 15.3, "r²SCAN": 15.3, "PBEsol": 14.2}, "η_in_HSE06": 0.78}, {"nucleus": "¹⁷O", "count": 1, "place_Å": "-0.16 -1.12 -1.17", "from_the_nearest_atom_with_the_most_spin_Å": 1.3, "neighbours": "1 O at 1.30 Å and 2 Ti at 2.14 to 2.37 Å", "spin_on_each_atom": {"HSE06": 0.389, "DD-PBE0": 0.391, "r²SCAN": 0.387, "PBEsol": 0.383}, "spin_in_its_sphere_in_HSE06": {"s": 0.007, "p": 0.319}, "isotropic_a_MHz": {"HSE06": -38.3, "DD-PBE0": -28.7, "r²SCAN": -54.7, "PBEsol": -16.9}, "core's_part_of_a_in_HSE06_MHz": 57.0, "axial_b_MHz": {"HSE06": -68.9, "DD-PBE0": -68.2, "r²SCAN": -67.8, "PBEsol": -64.3}, "principal_values_in_HSE06_MHz": [-176, 33.4, 27.7], "axis_of_b_in_HSE06": "0.89 -0.02 0.46", "quadrupole_coupling_eQVzz/h_MHz": {"HSE06": -13.9, "DD-PBE0": -13.7, "r²SCAN": -13.9, "PBEsol": -13.1}, "η_in_HSE06": 0.69}, {"nucleus": "¹⁷O", "count": 1, "place_Å": "-2.79 0.26 -1.29", "from_the_nearest_atom_with_the_most_spin_Å": 2.46, "neighbours": "3 Ti at 1.89 to 2.03 Å", "spin_on_each_atom": {"HSE06": 0.029, "DD-PBE0": 0.034, "r²SCAN": 0.038, "PBEsol": 0.045}, "spin_in_its_sphere_in_HSE06": {"s": 0.001, "p": 0.026}, "isotropic_a_MHz": {"HSE06": -10.7, "DD-PBE0": -10.3, "r²SCAN": -13.0, "PBEsol": -10.1}, "core's_part_of_a_in_HSE06_MHz": 4.22, "axial_b_MHz": {"HSE06": -5.34, "DD-PBE0": -5.92, "r²SCAN": -6.57, "PBEsol": -7.27}, "principal_values_in_HSE06_MHz": [-21.3, -5.39, -5.24], "axis_of_b_in_HSE06": "0.89 -0.29 0.36", "quadrupole_coupling_eQVzz/h_MHz": {"HSE06": -1.74, "DD-PBE0": -1.58, "r²SCAN": -1.46, "PBEsol": -1.31}, "η_in_HSE06": 0.93}, {"nucleus": "¹⁷O", "count": 1, "place_Å": "-2.23 -2.03 -2.73", "from_the_nearest_atom_with_the_most_spin_Å": 3.45, "neighbours": "3 Ti at 1.95 to 1.97 Å", "spin_on_each_atom": {"HSE06": 0.017, "DD-PBE0": 0.02, "r²SCAN": 0.022, "PBEsol": 0.029}, "spin_in_its_sphere_in_HSE06": {"s": 0.001, "p": 0.015}, "isotropic_a_MHz": {"HSE06": -5.54, "DD-PBE0": -5.56, "r²SCAN": -7.3, "PBEsol": -5.8}, "core's_part_of_a_in_HSE06_MHz": 2.42, "axial_b_MHz": {"HSE06": -3.1, "DD-PBE0": -3.59, "r²SCAN": -3.97, "PBEsol": -4.72}, "principal_values_in_HSE06_MHz": [-11.8, -2.47, -2.41], "axis_of_b_in_HSE06": "0.69 0.56 0.47", "quadrupole_coupling_eQVzz/h_MHz": {"HSE06": 1.85, "DD-PBE0": 1.63, "r²SCAN": 1.5, "PBEsol": 1.26}, "η_in_HSE06": 0.63}, {"nucleus": "⁴⁷Ti", "count": 1, "place_Å": "1.11 -0.50 -2.77", "from_the_nearest_atom_with_the_most_spin_Å": 2.88, "neighbours": "6 O at 1.77 to 2.14 Å", "spin_on_each_atom": {"HSE06": -0.001, "DD-PBE0": 0.0, "r²SCAN": -0.002, "PBEsol": 0.001}, "spin_in_its_sphere_in_HSE06": {"p": -0.001, "d": -0.002}, "isotropic_a_MHz": {"HSE06": 1.8, "DD-PBE0": 1.7, "r²SCAN": 2.58, "PBEsol": 1.79}, "core's_part_of_a_in_HSE06_MHz": -0.12, "axial_b_MHz": {"HSE06": -0.17, "DD-PBE0": -0.19, "r²SCAN": -0.17, "PBEsol": -0.23}, "principal_values_in_HSE06_MHz": [2.0, 1.93, 1.46], "axis_of_b_in_HSE06": "-0.16 -0.12 0.98", "quadrupole_coupling_eQVzz/h_MHz": {"HSE06": -35.0, "DD-PBE0": -34.8, "r²SCAN": -34.2, "PBEsol": -34.6}, "η_in_HSE06": 0.49}, {"nucleus": "⁴⁷Ti", "count": 1, "place_Å": "-1.37 1.72 -1.40", "from_the_nearest_atom_with_the_most_spin_Å": 2.24, "neighbours": "6 O at 1.80 to 2.24 Å", "spin_on_each_atom": {"HSE06": 0.0, "DD-PBE0": 0.001, "r²SCAN": -0.002, "PBEsol": 0.001}, "spin_in_its_sphere_in_HSE06": {"d": -0.001}, "isotropic_a_MHz": {"HSE06": 0.48, "DD-PBE0": 0.41, "r²SCAN": 1.14, "PBEsol": 0.67}, "core's_part_of_a_in_HSE06_MHz": -0.07, "axial_b_MHz": {"HSE06": -0.45, "DD-PBE0": -0.46, "r²SCAN": -0.4, "PBEsol": -0.43}, "principal_values_in_HSE06_MHz": [0.98, 0.88, -0.42], "axis_of_b_in_HSE06": "-0.28 0.83 -0.48", "quadrupole_coupling_eQVzz/h_MHz": {"HSE06": -39.6, "DD-PBE0": -38.9, "r²SCAN": -39.3, "PBEsol": -37.6}, "η_in_HSE06": 0.69}, {"nucleus": "⁴⁷Ti", "count": 1, "place_Å": "-1.51 -3.07 -1.23", "from_the_nearest_atom_with_the_most_spin_Å": 3.23, "neighbours": "6 O at 1.80 to 2.37 Å", "spin_on_each_atom": {"HSE06": 0.0, "DD-PBE0": 0.0, "r²SCAN": -0.001, "PBEsol": 0.0}, "spin_in_its_sphere_in_HSE06": {"p": 0.001, "d": -0.002}, "isotropic_a_MHz": {"HSE06": 0.28, "DD-PBE0": 0.29, "r²SCAN": 0.68, "PBEsol": 0.39}, "core's_part_of_a_in_HSE06_MHz": -0.08, "axial_b_MHz": {"HSE06": -0.37, "DD-PBE0": -0.39, "r²SCAN": -0.37, "PBEsol": -0.42}, "principal_values_in_HSE06_MHz": [0.71, 0.6, -0.46], "axis_of_b_in_HSE06": "0.60 0.80 0.01", "quadrupole_coupling_eQVzz/h_MHz": {"HSE06": 30.6, "DD-PBE0": 29.3, "r²SCAN": 30.5, "PBEsol": 26.6}, "η_in_HSE06": 0.66}], "agreement_between_methods": {"about": "Each is against HSE06. The overlap is 1 − Σ|s − s′|/Σ(|s| + |s′|) over all atoms, and is 1 where their spins are the same. The counts and the mean are over the shells above that have a principal value of 5 MHz or more in HSE06, and the mean is of the changes' sizes, in the principal value whose axis lies nearest to that of HSE06's largest.", "DD-PBE0": {"overlap_of_the_atoms'_spins": 0.98, "shells_with_the_same_sign_of_a": "4 of 4", "same_strongest_shell": true, "mean_change_in_the_largest_principal_value_percent": 7}, "r²SCAN": {"overlap_of_the_atoms'_spins": 0.98, "shells_with_the_same_sign_of_a": "4 of 4", "same_strongest_shell": true, "mean_change_in_the_largest_principal_value_percent": 17}, "PBEsol": {"overlap_of_the_atoms'_spins": 0.94, "shells_with_the_same_sign_of_a": "4 of 4", "same_strongest_shell": true, "mean_change_in_the_largest_principal_value_percent": 21}}, "host_crystal": {"space_group": "P4_2/mnm", "primitive_cell_Å": ["0.0000 0.0000 2.9532", "4.5962 0.0000 0.0000", "0.0000 4.5962 0.0000"], "supercell_matrix": [[3, 0, 2], [-3, 2, 0], [-3, 0, 2]], "nearest_image_Å": 12.8}, "run_times": ["a rough start in PBEsol or PBEsol+U, an HSE06 relaxation, and the couplings in HSE06 and then in the three other methods, in VASP (143 atoms): 9,459 s on 16 vCPUs (AMD EPYC)."]}